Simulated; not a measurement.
{"formula": "MnIrSb6", "space_group": "C2/m", "property": "Bader charges", "method": {"name": "r²SCAN+rVV10, with Bader's analysis of the density", "program": "our DFT code", "known_error": "In our tests on over 100 crystals, our DFT code's and VASP's mean charges of an element differed by 0.01 e in the median, and by about 0.3 e at most, in perchlorates, where our DFT code's match a calculation with all the electrons."}, "notes": ["Sites are numbered by element in the order of the structure's list, and are given only where an element's atoms differ by 0.05 e or more.", "A Bader charge is not an oxidation state: in a salt it's usually smaller, and in an alloy it also counts how the atoms share the space.", "Our own script averages the atoms' charges, and gives any maximum of the density on a bond between two like atoms of a non-metal or metalloid to those atoms.", "Electrons between the atoms, as in an electride, count as an atom's unless the density has a maximum there.", "The values leave out spin–orbit coupling.", "The remaining notes are on the crystal's structure and ground state.", "r²SCAN+rVV10 can give a metal moments that are too large, or that the real one lacks, and can choose the wrong order."], "structure": {"cell": {"a": 13.185, "b": 9.346, "c": 9.382, "beta": 134.73}, "sites": [["Mn", "4e", 0.25, 0.25, 0], ["Ir", "4f", 0.25, 0.25, 0.5], ["Sb", "4i", 0.154, 0, 0.8076], ["Sb", "4i", 0.1639, 0, 0.512], ["Sb", "8j", -0.001, 0.3464, 0.6583], ["Sb", "8j", 0.1535, 0.1597, 0.1563]], "relaxed_in": "r²SCAN+rVV10", "starting_structure": "a calculated one from the Alexandria database"}, "values": {"mean_charges_e": {"Mn": 0.52, "Ir": -0.87, "Sb": 0.06}, "charges_of_unlike_sites_e": {"Sb1": -0.24, "Sb2": 0.35, "Sb3": 0.06, "Sb4": 0.06}, "mean_basin_volumes_Å3": {"Mn": 13.6, "Ir": 22.8, "Sb": 27.9}}, "ground_state": {"method": "r²SCAN+rVV10", "program": "our DFT code", "energy_above_hull_meV_per_atom": 50, "magnetic_order": "antiferromagnetic"}, "run_times": {"this_property": ["Our DFT code, r²SCAN+rVV10 single point with Bader charges (16 atoms, 6×6×6 k-mesh, spin-polarised): 4.2 min on 16 vCPUs (Intel Xeon)."]}}